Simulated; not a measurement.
{"formula": "Y3In3TiS8", "space_group": "R-3m", "property": "lattice thermal conductivity", "of": {"temperature_K": 600}, "method": {"name": "the phonons' Boltzmann equation with three-phonon, four-phonon and isotope scattering but none by electrons, and wave-like tunnelling between branches, on forces from r²SCAN+rVV10", "program": "The DFT code, phono3py 4.13 and FourPhonon 1.3, with our own scripts for the force constants", "known_error": "In our tests near 300 K, some in PBEsol, crystals that were too anharmonic for this method or had imaginary modes came out at 0.3 to 4 times the measured value."}, "notes": ["The crystal is taken as perfectly ordered, and any mixing of its elements on one kind of site, as in a solid solution, would usually lower the conductivity, and greatly if their masses differ widely.", "An element's sites are numbered in the order in which the structure lists them.", "The supercells' electrons are smeared by 0.2 eV, which weakens any anomaly that comes from the Fermi surface.", "Wavevectors q are in the reciprocal axes of the conventional cell."], "caution": "Some of these results are doubtful; see the notes after them.", "structure": {"cell": {"a": 7.699, "c": 22.014}, "sites": [["Y", "9d", 0.5, 0, 0.5], ["In", "9e", 0.5, 0, 0], ["Ti", "3b", 0, 0, 0.5], ["S", "6c", 0, 0, 0.2359], ["S", "18h", 0.1523, 0.8477, 0.5656]], "relaxed_in": "r²SCAN+rVV10", "starting_structure": "a calculated one from the Alexandria database"}, "values": {"conductivity_W_per_m_K": null}, "ground_state": {"method": "r²SCAN+rVV10", "program": "dft", "energy_above_hull_meV_per_atom": 99, "magnetic_order": "none"}, "notes_on_the_results": {"notes": ["The conductivity isn't settled, since at 600 K the calculated widths of its phonons are on average 17.4% of their frequencies, counting none as over 100%, and we trust this perturbation theory only up to 8%. Without four-phonon scattering, whose calculated rates are unsure once they are so high, the mean width would be 7.7%. The fitted force constants give no imaginary phonon.", "The solution itself came to 0.50 W/(m K), as a mean over directions. That and the figures below may be far off, and count as no values. In our tests, crystals that were too anharmonic mostly came out at 0.4 to 0.9 times their measured conductivities, but CuI at 4 times. The force constants were fitted to the forces in 84 randomly displaced supercells, without the long-range forces of Born charges, which need a gap.", "By direction, the solution came to 0.60 W/(m K) in the plane of a and b, and 0.28 along c.", "In r²SCAN+rVV10 the crystal has no gap, or one of under 0.1 eV. Heat that electrons carry, which is most of a good metal's, is left out, and so is their scattering of phonons. In our test, InAs, InSb and black phosphorus, whose calculated gaps are under 0.1 eV, came within 13% of their measured conductivities. Cu, TiC and θ-TaN came within 15% of the lattice's part in published calculations that have that scattering, but W was 4 times as high. Al was about 2 to 3.5 times as high as published even without it. TiN, HfN, TaC and NbC, which were checked for their high values, were 4 to 9 times as high as published lattice parts.", "The heat capacity is 1.62 MJ/(m³ K). In displacements as large as classical thermal motion's, the cubic forces are 28% of the harmonic ones. The strongest bonds set that figure, which says little of a loosely held atom. Over all the modes, most of which carry little heat, the phonons' widths are on average 17.4% of their frequencies, and would be 7.7% without four-phonon scattering. Four-phonon collisions make 37% of the scattering of those that carry the heat.", "Half of the heat is carried by phonons below 116 cm⁻¹, and nine tenths below 248, in a spectrum that reaches 324. Half is carried by free paths of over 0.85 nm, in modes that hold 5.8% of the heat capacity. Half is carried by phonons that are faster than 1.6 km/s, and half by those that live longer than 0.54 ps. These medians follow whichever modes still carry the heat, so more scattering can raise them. Those figures are of the mean over directions. In the worst one, half of the heat is carried by modes that hold 3.3% of the heat capacity, and the carriers' velocities have a median component that way of 0.83 km/s, and their lifetimes a median of 0.35 ps. In the best, those are 3.1%, 1.4 km/s and 0.56 ps.", "By frequency, in steps of 50 cm⁻¹ from zero, the shares of the heat are 15, 20, 34, 10, 11 and 8%, with 2% above 300. By branch, counted from the lowest at each wavevector, the first 6 carry 2, 4, 1, 1, 3 and 5%, and the other 39 together 84%.", "These are the 8 modes with the largest shares of the heat on this mesh of 441 wavevectors, each with its number of equivalent wavevectors, its frequency, speed and lifetime, and their joint share: branch 6 at q = (0, 1/7, 1/3), ×6, 38 cm⁻¹, 3.5 km/s, 0.97 ps, 1.6%; branch 5 at q = (1/7, 0, 0), ×6, 33 cm⁻¹, 3.3 km/s, 0.85 ps, 1.5%; branch 11 at q = (1/7, 1/7, 1/3), ×12, 75 cm⁻¹, 3.5 km/s, 0.60 ps, 1.4%; branch 2 at q = (1/7, 0, 0), ×6, 20 cm⁻¹, 2.4 km/s, 1.4 ps, 1.3%; branch 17 at q = (2/7, 2/7, 1/3), ×12, 125 cm⁻¹, 3.4 km/s, 0.60 ps, 1.3%; branch 17 at q = (2/7, 3/7, 1/3), ×12, 125 cm⁻¹, 3.4 km/s, 0.61 ps, 1.2%; branch 11 at q = (1/7, 1/7, 2/3), ×12, 75 cm⁻¹, 3.7 km/s, 0.47 ps, 1.2%; branch 15 at q = (1/7, 2/7, 1/3), ×12, 105 cm⁻¹, 2.9 km/s, 0.68 ps, 1.0%. The modes nearest Γ also stand for the longer waves that the mesh misses, so their shares, and those of the lowest frequencies, depend on the mesh. The four-phonon rates are sampled at random, so the lifetime and share of a mode that is scattered mostly that way can be far off.", "It would be 34% higher without four-phonon scattering, the same with one isotope of each element, and the same by relaxation times. Tunnelling between modes gives 63% of it, or 0.31 W/(m K), which is left out of the shares of the heat above. In grains of 100 nm, whose walls scatter every phonon, it is 0.49 W/(m K), or 98% as much. That includes 0.31 W/(m K) of tunnelling, which was calculated again with the walls' scattering added to the modes' widths. Of the heat in those grains, tunnelling aside, half is carried below 117 cm⁻¹ and nine tenths below 249, and the lowest three branches carry 7%. With tunnelling, the conductivity within such a grain is 0.60 W/(m K) along a, 0.60 along b and 0.28 along c. Tunnelling isn't calculated again for the mean values without four-phonon scattering and with one isotope of each element, but is held at 0.31 W/(m K).", "By the fitted force constants, the lowest optical mode at Γ is 26 cm⁻¹, moving the atoms mostly along c, with 92% of its kinetic energy on In; and the lowest mode of the waves that double the cell, at q = (0, 1/2, 1), is 25 cm⁻¹, with 55% of its kinetic energy on In, 26% on Y and 19% on S (13% on S2). Under 40 cm⁻¹ the fit can be off by tens of cm⁻¹, and can hide a weak instability. A mode can be low because its atoms are heavy, so these shares needn't show which atom is held most loosely.", "At 600 K its phonons are strongly damped. Heat then also shifts their frequencies, which is left out, and can change the value by a third or more.", "A separate calculation of its harmonic spectrum, by frozen waves, found no imaginary mode at its own wavevectors.", "The remaining notes are on the crystal's structure and ground state.", "The ground state's bands, in r²SCAN+rVV10, touch or overlap only slightly, and that functional can close a real gap."]}, "run_times": {"this_property": ["Drawing of randomly displaced supercells: 1 s on 4 vCPUs (Intel Xeon).", "r²SCAN+rVV10 single point, 88 runs: from 13 s (45 atoms, 18 k-points) to 1.7 min (75 atoms, 40 k-points) on 16 vCPUs (AMD EPYC), summing to 51 min.", "phono3py and FourPhonon, phonon Boltzmann transport with three-phonon scattering and randomly sampled four-phonon processes, after a fit of force constants to given forces (15 atoms, 441 three-phonon q-points): 2.6 min on 16 vCPUs (AMD EPYC).", "Together these used 14 vCPU-hours."]}}